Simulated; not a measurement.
{"formula": "PbSe", "space_group": "Fm-3m", "property": "the optical frequencies, with the atoms that move in each", "method": {"name": "lattice dynamics at Γ, starting from the crystal as relaxed in SCAN", "program": "VASP 6.6.1", "run_in": "SCAN", "as_run": ["VASP calculated the vibrations at Γ from displacements in SCAN, for the relaxed crystal."], "by_quantity": ["highest phonon at Γ without LO–TO splitting: SCAN; too near zero to be told from an imaginary frequency"], "in_general": "The harmonic frequencies at the zone centre of the primitive cell are calculated in the ground state's own method and magnetic order, for a metal or an insulator. They leave out the longitudinal shift, anharmonicity and the rest of the zone, so they can't show that a crystal is stable. Against 15 or more crystals' measurements, r²SCAN's and HSE06's highest frequency was typically 2 or 3% off, more if soft. Our DFT code gives the force constants, or VASP the forces on displaced atoms, from which our own scripts take them. The scripts impose the crystal's symmetry and the acoustic sum rule, and find the modes."}, "notes": ["VASP calculated the vibrations at Γ from displacements in SCAN, for the relaxed crystal."], "caution": "Some of these results are doubtful; see the notes after them.", "values": {"lowest_optical_vibration_at_Γ_in_cm⁻¹": 15, "highest_vibration_at_Γ_without_the_longitudinal_shift_in_cm⁻¹": 15}, "structure": {"cell": {"a": 6.151}, "sites": [["Pb", "4a", 0, 0, 0], ["Se", "4b", 0.5, 0.5, 0.5]], "relaxed_in": "SCAN", "starting_structure": "a measured one from the Crystallography Open Database"}, "notes_on_the_results": {"notes": ["Optical vibrations at Γ in cm⁻¹: 15 (×3). Its kinetic energy is 72% Se and 28% Pb. In a polar crystal these are the transverse frequencies.", "The lowest frequency is too near zero to tell whether the crystal would distort, since for such a vibration a real one under 20 cm⁻¹ can't be told from an imaginary one.", "Each element's frequency in cm⁻¹, if one of its atoms moved in every primitive cell, all in step, with the other atoms held, as a root mean square over sites and directions: Pb 8 and Se 13. The root mean square of all the frequencies at Γ, with the three acoustic ones as zero, is 11 cm⁻¹."], "on_the_method": {"caveats": ["The lowest frequency is too near zero to tell whether the crystal would distort, since for such a vibration a real one under 20 cm⁻¹ can't be told from an imaginary one."]}}, "run_times": {"this_calculation": ["VASP, SCAN forces in one displaced cell for Γ phonons, 8 runs (2 atoms): from 26 s (9×9×9 k-mesh) to 69 s (14×14×14 k-mesh) on 16 vCPUs, summing to 6.1 min."]}}